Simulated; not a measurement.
{"formula": "NaFeMo2O8", "space_group": "C2/c", "property": "Bader charges", "method": {"name": "r²SCAN+U (U = 2.5 eV on Fe and 2.7 eV on Mo), with Bader's analysis of the density", "program": "our DFT code", "known_error": "In our tests on over 100 crystals, our DFT code's and VASP's mean charges of an element differed by 0.01 e in the median, and by about 0.3 e at most, in perchlorates, where our DFT code's match a calculation with all the electrons."}, "notes": ["Sites are numbered by element in the order of the structure's list, and are given only where an element's atoms differ by 0.05 e or more.", "A Bader charge is not an oxidation state: in a salt it's usually smaller, and in an alloy it also counts how the atoms share the space.", "Our own script averages the atoms' charges, and gives any maximum of the density on a bond between two like atoms of a non-metal or metalloid to those atoms.", "The remaining notes are on the crystal's structure and ground state.", "In our tests on oxides, the gap in r²SCAN with a U missed measured ones by 0.5 eV on average, and was about as often too wide as too narrow.", "r²SCAN+U can choose the wrong magnetic order, or give one to a crystal that really has none."], "values": {"mean_charges_e": {"Na": 0.91, "Fe": 2.04, "Mo": 2.78, "O": -1.06}, "charges_of_unlike_sites_e": {"O1": -1.12, "O2": -1.05, "O3": -1.11, "O4": -0.97}, "mean_basin_volumes_Å3": {"Na": 9.1, "Fe": 7.4, "Mo": 10.9, "O": 17.0}}, "structure": {"cell": {"a": 9.894, "b": 5.265, "c": 13.617, "beta": 91.03}, "sites": [["Na", "4e", 0, 0.0755, 0.25], ["Fe", "4a", 0, 0, 0], ["Mo", "8f", 0.1778, 0.4644, 0.6194], ["O", "8f", 0.0792, 0.1773, 0.6182], ["O", "8f", 0.103, 0.317, 0.0369], ["O", "8f", 0.1512, 0.1002, 0.4148], ["O", "8f", 0.1723, 0.3976, 0.2339]], "relaxed_in": "r²SCAN+U (U = 2.5 eV on Fe and 2.7 eV on Mo)", "starting_structure": "a calculated one from the Materials Project"}, "ground_state": {"method": "r²SCAN+U", "program": "our DFT code", "energy_above_hull_meV_per_atom": 2, "magnetic_order": "antiferromagnetic"}, "run_times": {"this_property": ["Our DFT code, r²SCAN+U single point with Bader charges (96 atoms, 32 k-points, spin-polarised): 2.9 min on 32 vCPUs (AMD EPYC)."]}}